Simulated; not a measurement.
{"material": "amorphous Ge₃₁Sb₃₁Se₃₈", "nominal_atomic_percent": {"Ge": 31.0, "Sb": 31.0, "Se": 38.0}, "how_its_cells_were_made": "A learned potential (a NEP) cooled 6 melts of about 100 atoms (starting temperature 1200 K) at 0.7 K/ps, under 0.3 GPa, and another, PET-MAD, annealed them. VASP, in r²SCAN+rVV10 without spin, then relaxed each glass's atoms and volume at 0 K. The melts were cooled under a load, which was chosen to bring six trial glasses near their measured densities. So fast a quench leaves more disorder than a real glass has, and the composition may really crystallise or unmix.", "cells": 6, "density": {"method": "The volume that VASP's r²SCAN+rVV10 gave after the learned potential's quench.", "known_error": "It was about 4% under the measured density in 32 chalcogenide glasses and films.", "g_per_cm3": 5.19}, "thermal_conductivity": {"method": "Calculated by the harmonic theory of Allen and Feldman, in r²SCAN+rVV10 without spin, by our plane-wave PAW DFT code. That relaxed each cell's atoms again at its volume, to 0.003 eV/Å, and found its force constants by perturbation theory, at 300 eV and Γ. They were interpolated to 4×4×4 wavevectors, with the long-ranged forces of the Born charges. Those forces are left out in cells 1, 2, 3 and 5, where the filled and empty levels at that k-point, which may be a defect's, lie within 0.5 eV, and the levels there are smeared by 0.05 eV. A mode's diffusivity sums its couplings to the others by the heat flux, and we gave that sum's delta function a Gaussian's standard deviation of 0.37 to 0.4 meV, which is four spacings of the lower half of the modes. The modes have Bose–Einstein statistics, and the structure is frozen at every temperature. Anharmonicity, the long free paths of sound waves, any electrons' heat and a film's interfaces are left out.", "known_error": "It usually reads low, and it failed its check on changes. For about 35 chalcogenide glasses and films at room temperature, it gave a median of about 0.75 of the measured value, and 0.6 to 1.15 for eight in ten. Most bulk selenides read about 0.7, as did Ge₂Sb₂Te₅, the best-measured film, while one laboratory's films and two Te-rich glasses mostly read high. It followed the changes among bulk Ge–Ga–Se glasses, but among like tellurides it did worse than assuming none. Other temperatures are unchecked, and many such glasses soften or crystallise below 600 K.", "numerical_tests": "In tests on about ten chalcogenide cells, another k-point moved the value at 300 K by up to 4%, and the recommended 500 eV by about 1% at most. Leaving out the Born charges' forces lowered it by 2 to 6%. VASP's force constants, with our own sum, gave 7% more in one cell. Twice the atoms moved GeSe₂'s by −1 ± 3%.", "at_300_k_w_per_m_k": 0.165, "its_standard_error_over_the_cells": 0.003, "by_cell_at_300_k_w_per_m_k": {"1": 0.168, "2": 0.161, "3": 0.164, "4": 0.176, "5": 0.161, "6": 0.157}, "thermal_diffusivity_at_300_k_mm2_per_s": 0.12, "by_temperature_w_per_m_k": {"100 K": 0.151, "150 K": 0.159, "200 K": 0.162, "250 K": 0.164, "300 K": 0.165, "400 K": 0.165, "500 K": 0.166, "600 K": 0.166}}, "minimum_thermal_conductivity": {"method": "Cahill and Pohl's formula, for comparison, with the speeds of sound from Voigt's averages of VASP's r²SCAN+rVV10 elastic constants. For those a learned potential proposed how the ions follow a strain.", "known_error": "It reads high. For about 35 chalcogenides, the value at 300 K was a median 1.3 times the measured one, and 1.1 to 2.1 for eight in ten. Such cells' Young's moduli average about 14% under the measured ones, so the speeds are probably a little low.", "longitudinal_and_transverse_speeds_km_per_s": [2.63, 1.47], "at_300_k_w_per_m_k": 0.32, "at_high_temperature_w_per_m_k": 0.33}, "thermodynamics": {"method": "Our harmonic sums over the same r²SCAN+rVV10 modes of our DFT code, at constant volume.", "known_error": "They weren't checked against measurements. They leave out anharmonicity, expansion, the glass transition and the configurational entropy.", "heat_capacity_j_per_g_k": {"100 K": 0.202, "150 K": 0.236, "200 K": 0.252, "250 K": 0.26, "300 K": 0.265, "400 K": 0.27, "500 K": 0.272, "600 K": 0.273}, "vibrational_entropy_at_300_k_j_per_k_and_mole_of_atoms": 42.2, "zero_point_energy_mev_per_atom": 24.4}, "vibrations": {"method": "Our sums over the same harmonic r²SCAN+rVV10 modes and Allen–Feldman diffusivities of our DFT code, with the cells pooled. A participation ratio is 1 where all atoms share a mode's energy equally.", "known_error": "They weren't checked against measurements. In four cells of various glasses, VASP's wavenumbers agreed within about 5 cm⁻¹ (root mean square). So small a cell describes the lowest band poorly, and overstates a localised mode's participation ratio.", "columns": ["per cent of the modes", "their mean diffusivity in mm²/s", "per cent of the conductivity at 300 K", "their mean participation ratio at Γ", "per cent of the infrared intensity at Γ, by the Born charges of cells 4 and 6"], "by_wavenumber_per_cm": {"0 to 20": [1.7, 0.589, 8.7, 0.35, 0.3], "20 to 40": [7.9, 0.321, 22.2, 0.44, 1.6], "40 to 60": [11.5, 0.236, 23.5, 0.48, 4.2], "60 to 80": [12.5, 0.175, 18.8, 0.47, 5.7], "80 to 100": [10.7, 0.126, 11.6, 0.42, 6.1], "100 to 120": [6.9, 0.079, 4.7, 0.31, 6.2], "120 to 140": [5.8, 0.05, 2.5, 0.23, 7.6], "140 to 160": [6.8, 0.037, 2.1, 0.18, 10.6], "160 to 180": [6.9, 0.031, 1.8, 0.16, 11.3], "180 to 200": [6.5, 0.028, 1.5, 0.15, 11.6], "200 to 220": [6.6, 0.023, 1.2, 0.13, 8.6], "220 to 240": [5.2, 0.017, 0.7, 0.1, 11.3], "240 to 260": [5.0, 0.015, 0.6, 0.09, 7.3], "260 to 280": [3.7, 0.009, 0.3, 0.07, 3.7], "280 to 300": [2.0, 0.003, 0.0, 0.05, 3.1], "300 to 320": [0.3, 0.001, 0.0, 0.03, 0.8]}}, "run_times": ["r²SCAN+rVV10 relaxation, perturbation theory and Allen–Feldman sums in our DFT code, 4 runs (97 to 103 atoms): 843 to 1,012 s each on 16 vCPUs (AMD EPYC).", "r²SCAN+rVV10 relaxation, perturbation theory with a field and Allen–Feldman sums in our DFT code, 2 runs (103 atoms): 1,105 to 1,276 s each on 16 vCPUs (AMD EPYC)."]}